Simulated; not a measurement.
{"material": "amorphous Al₂Zn₂O₅ on 4H-SiC", "family": "amorphous insulators on GaN and silicon carbide", "design": {"channel": "4H-SiC", "host": "Al", "guest": "Zn", "share": 0.5, "nitrogen": 0}, "what": "one periodic stack of amorphous Al₂Zn₂O₅ and 4H-SiC(0001), with two interfaces", "formula": "Al28Zn28C120H24O82Si120", "method": "Quenched from the melt with the learned potential PET-MAD, and partly relaxed in r²SCAN with the channel's inner planes held. The barriers use this stack's line-up, HSE06 edges for the channel, and dielectric-dependent PBE0 edges for the vibrating glass. The channel is two mirrored halves, whose backs are capped with hydrogen and face each other across a gap.", "check_against_measurements": {"summary": "Barriers for holes were compared with 18 photoemission values from three groups, mostly of simple oxides on GaN. A change of insulator within one group's values was 0.63 eV off, against 1.03 eV for predicting no change, but among the metal oxides alone it was hardly better than predicting no change. Barriers for electrons failed the same check (1.6 eV off, no better than no change), and oxynitrides, the interface's own dipole and the other properties are unchecked.", "properties": {"barrier for holes": {"bar": "missed, with an error in a change of 0.63 eV, where 0.5 was allowed and predicting no change gives 1.03", "least_change_taken_as_resolved": "0.65 eV"}}, "failed": {"barrier for electrons": "an error in a change of 1.63 eV, against a bar of 0.50 and 1.60 for predicting no change"}}, "known_limit": "Against 12 measured cases on GaN and SiC, ten of this method's conduction edges were within about 0.8 eV, as often high as low. MgO's was about 3 eV too low, and that of an oxide of Al and Ti 1.5 eV too high. So a change in the barrier for electrons between insulators was no better than predicting none.", "caveats": ["By our own rule, a cell is partly crystallised if its cations' strongest Bragg peak is over half a perfect crystal's. Glassy ones have 0.15 to 0.4 of it, and some lie between.", "The hybrid's gaps of these glasses can miss those of real films by about 2 eV either way. Silica's is 9.9 eV against a measured 8.9 (Afanas'ev and Stesmans, 2000), and MgO's barriers on GaN are 2.3 eV for holes and 0.1 for electrons, against a measured 1.2 and 2.8 (Supardan and colleagues, 2019)."], "against_photoemission": "This very pair wasn't compared. In the check's Al₂O₃ on 4H-SiC, the insulator's conduction edge over the channel's valence edge is 0.82 eV below one group's measured value, and the barrier for holes is 0.71 eV above one group's measured value. In the check's Al₂Hf₂O₇ on 4H-SiC, the insulator's conduction edge over the channel's valence edge is 0.24 eV below one group's measured value, and the barrier for holes is 1.01 eV above one group's measured value. This design may miss by another amount.", "quench_ps": 13.8, "partly_crystallised": false, "strongest_bragg_peak_of_the_cations": 0.191, "barriers_ev": {"electrons": -0.161, "holes": 2.324}, "r2scan_gap_at_one_k_point_ev": 2.347, "largest_force_left_ev_angstrom": 0.166, "structure_from_learned_potential": {"lattice_angstrom": [[9.228, 5.328, 0.0], [-9.228, 5.328, 0.0], [0.0, 0.0, 47.57]], "sites_fractional": [["Si", 0.9958, 0.5031, 0.5766], ["Si", 0.1678, 0.8395, 0.5759], ["Si", 0.0029, 0.0057, 0.5766], ["Si", 0.1644, 0.3336, 0.5761], ["Si", 0.3264, 0.6656, 0.5781], ["Si", 0.3326, 0.1715, 0.5754], ["Si", 0.5021, 0.5054, 0.5764], ["Si", 0.6669, 0.8346, 0.576], ["Si", 0.496, 0.0027, 0.5753], ["Si", 0.6664, 0.3403, 0.5762], ["Si", 0.8312, 0.6698, 0.5756], ["Si", 0.8329, 0.1706, 0.5753], ["C", 0.1641, 0.6694, 0.5636], ["C", 0.3322, 0.0045, 0.5622], ["C", 0.1666, 0.17, 0.5622], ["C", 0.3325, 0.5024, 0.5639], ["C", 0.4971, 0.8334, 0.5641], ["C", 0.4992, 0.3375, 0.563], ["C", 0.6661, 0.6697, 0.5623], ["C", 0.8337, 0.0026, 0.5632], ["C", 0.665, 0.1702, 0.5631], ["C", 0.8329, 0.504, 0.5624], ["C", 0.9995, 0.8368, 0.5633], ["C", 0.9997, 0.338, 0.5632], ["Si", 0.1662, 0.6669, 0.5236], ["Si", 0.333, 0.0007, 0.5228], ["Si", 0.1666, 0.1672, 0.523], ["Si", 0.3333, 0.5005, 0.5237], ["Si", 0.4992, 0.8328, 0.5237], ["Si", 0.4998, 0.3341, 0.5232], ["Si", 0.6664, 0.667, 0.5229], ["Si", 0.8335, 0.0002, 0.5233], ["Si", 0.6663, 0.1674, 0.5233], ["Si", 0.8335, 0.5006, 0.523], ["Si", 0.9999, 0.8339, 0.5234], ["Si", 0.0, 0.3343, 0.5233], ["C", 0.1667, 0.5, 0.51], ["C", 0.3333, 0.8333, 0.51], ["C", 0.1667, 1.0, 0.51], ["C", 0.3333, 0.3333, 0.51], ["C", 0.5, 0.6667, 0.51], ["C", 0.5, 0.1667, 0.51], ["C", 0.6667, 0.5, 0.51], ["C", 0.8333, 0.8333, 0.51], ["C", 0.6667, 1.0, 0.51], ["C", 0.8333, 0.3333, 0.51], ["C", 0.0, 0.6667, 0.51], ["C", 0.0, 0.1667, 0.51], ["Si", 0.1667, 0.5, 0.4702], ["Si", 0.3333, 0.8333, 0.4702], ["Si", 0.1667, 1.0, 0.4702], ["Si", 0.3333, 0.3333, 0.4702], ["Si", 0.5, 0.6667, 0.4702], ["Si", 0.5, 0.1667, 0.4702], ["Si", 0.6667, 0.5, 0.4702], ["Si", 0.8333, 0.8333, 0.4702], ["Si", 0.6667, 1.0, 0.4702], ["Si", 0.8333, 0.3333, 0.4702], ["Si", 0.0, 0.6667, 0.4702], ["Si", 0.0, 0.1667, 0.4702], ["C", 0.1667, 0.6667, 0.457], ["C", 0.3333, 0.0, 0.457], ["C", 0.1667, 0.1667, 0.457], ["C", 0.3333, 0.5, 0.457], ["C", 0.5, 0.8333, 0.457], ["C", 0.5, 0.3333, 0.457], ["C", 0.6667, 0.6667, 0.457], ["C", 0.8333, 0.0, 0.457], ["C", 0.6667, 0.1667, 0.457], ["C", 0.8333, 0.5, 0.457], ["C", 0.0, 0.8333, 0.457], ["C", 0.0, 0.3333, 0.457], ["Si", 0.1667, 0.6667, 0.4173], ["Si", 0.3333, 0.0, 0.4173], ["Si", 0.1667, 0.1667, 0.4173], ["Si", 0.3333, 0.5, 0.4173], ["Si", 0.5, 0.8333, 0.4173], ["Si", 0.5, 0.3333, 0.4173], ["Si", 0.6667, 0.6667, 0.4173], ["Si", 0.8333, 0.0, 0.4173], ["Si", 0.6667, 0.1667, 0.4173], ["Si", 0.8333, 0.5, 0.4173], ["Si", 0.0, 0.8333, 0.4173], ["Si", 0.0, 0.3333, 0.4173], ["C", 1.0, 0.5, 0.4042], ["C", 0.1667, 0.8333, 0.4042], ["C", 0.0, 0.0, 0.4042], ["C", 0.1667, 0.3333, 0.4042], ["C", 0.3333, 0.6667, 0.4042], ["C", 0.3333, 0.1667, 0.4042], ["C", 0.5, 0.5, 0.4042], ["C", 0.6667, 0.8333, 0.4042], ["C", 0.5, 1.0, 0.4042], ["C", 0.6667, 0.3333, 0.4042], ["C", 0.8333, 0.6667, 0.4042], ["C", 0.8333, 0.1667, 0.4042], ["Si", 1.0, 0.5, 0.3644], ["Si", 0.1667, 0.8333, 0.3644], ["Si", 0.0, 0.0, 0.3644], ["Si", 0.1667, 0.3333, 0.3644], ["Si", 0.3333, 0.6667, 0.3644], ["Si", 0.3333, 0.1667, 0.3644], ["Si", 0.5, 0.5, 0.3644], ["Si", 0.6667, 0.8333, 0.3644], ["Si", 0.5, 1.0, 0.3644], ["Si", 0.6667, 0.3333, 0.3644], ["Si", 0.8333, 0.6667, 0.3644], ["Si", 0.8333, 0.1667, 0.3644], ["C", 0.1667, 0.6667, 0.3511], ["C", 0.3333, 0.0, 0.3511], ["C", 0.1667, 0.1667, 0.3511], ["C", 0.3333, 0.5, 0.3511], ["C", 0.5, 0.8333, 0.3511], ["C", 0.5, 0.3333, 0.3511], ["C", 0.6667, 0.6667, 0.3511], ["C", 0.8333, 0.0, 0.3511], ["C", 0.6667, 0.1667, 0.3511], ["C", 0.8333, 0.5, 0.3511], ["C", 0.0, 0.8333, 0.3511], ["C", 0.0, 0.3333, 0.3511], ["H", 0.1667, 0.6667, 0.3286], ["H", 0.3333, 0.0, 0.3286], ["H", 0.1667, 0.1667, 0.3286], ["H", 0.3333, 0.5, 0.3286], ["H", 0.5, 0.8333, 0.3286], ["H", 0.5, 0.3333, 0.3286], ["H", 0.6667, 0.6667, 0.3286], ["H", 0.8333, 0.0, 0.3286], ["H", 0.6667, 0.1667, 0.3286], ["H", 0.8333, 0.5, 0.3286], ["H", 0.0, 0.8333, 0.3286], ["H", 0.0, 0.3333, 0.3286], ["Si", 0.0045, 0.5098, 0.9996], ["Si", 0.1719, 0.8422, 0.9988], ["Si", 0.9938, 0.9931, 0.9992], ["Si", 0.1675, 0.3332, 0.999], ["Si", 0.3375, 0.6709, 0.9992], ["Si", 0.3349, 0.1723, 0.9996], ["Si", 0.5005, 0.5022, 0.0012], ["Si", 0.6648, 0.8352, 0.0003], ["Si", 0.5003, 0.0064, 0.9993], ["Si", 0.671, 0.3355, 0.9995], ["Si", 0.8301, 0.6665, 0.0013], ["Si", 0.835, 0.1727, 0.9993], ["C", 0.1716, 0.6734, 0.0123], ["C", 0.335, 0.0069, 0.0135], ["C", 0.1636, 0.1653, 0.0119], ["C", 0.332, 0.5005, 0.0131], ["C", 0.4997, 0.8377, 0.0128], ["C", 0.5028, 0.3362, 0.0128], ["C", 0.6655, 0.6688, 0.0141], ["C", 0.833, 0.0036, 0.0126], ["C", 0.6688, 0.1692, 0.0131], ["C", 0.8355, 0.5022, 0.0134], ["C", 0.0003, 0.8328, 0.013], ["C", 0.0035, 0.3393, 0.0119], ["Si", 0.1678, 0.6681, 0.0525], ["Si", 0.3336, 0.0013, 0.0528], ["Si", 0.1659, 0.1661, 0.0524], ["Si", 0.3326, 0.5, 0.0529], ["Si", 0.4997, 0.8341, 0.0526], ["Si", 0.5006, 0.3335, 0.0528], ["Si", 0.6663, 0.6669, 0.0534], ["Si", 0.8331, 0.0008, 0.0526], ["Si", 0.667, 0.1668, 0.0528], ["Si", 0.8338, 0.5002, 0.053], ["Si", 0.0005, 0.8335, 0.0528], ["Si", 0.0009, 0.3346, 0.0524], ["C", 0.1667, 0.5, 0.066], ["C", 0.3333, 0.8333, 0.066], ["C", 0.1667, 1.0, 0.066], ["C", 0.3333, 0.3333, 0.066], ["C", 0.5, 0.6667, 0.066], ["C", 0.5, 0.1667, 0.066], ["C", 0.6667, 0.5, 0.066], ["C", 0.8333, 0.8333, 0.066], ["C", 0.6667, 1.0, 0.066], ["C", 0.8333, 0.3333, 0.066], ["C", 0.0, 0.6667, 0.066], ["C", 0.0, 0.1667, 0.066], ["Si", 0.1667, 0.5, 0.1059], ["Si", 0.3333, 0.8333, 0.1059], ["Si", 0.1667, 1.0, 0.1059], ["Si", 0.3333, 0.3333, 0.1059], ["Si", 0.5, 0.6667, 0.1059], ["Si", 0.5, 0.1667, 0.1059], ["Si", 0.6667, 0.5, 0.1059], ["Si", 0.8333, 0.8333, 0.1059], ["Si", 0.6667, 1.0, 0.1059], ["Si", 0.8333, 0.3333, 0.1059], ["Si", 0.0, 0.6667, 0.1059], ["Si", 0.0, 0.1667, 0.1059], ["C", 0.1667, 0.6667, 0.1191], ["C", 0.3333, 0.0, 0.1191], ["C", 0.1667, 0.1667, 0.1191], ["C", 0.3333, 0.5, 0.1191], ["C", 0.5, 0.8333, 0.1191], ["C", 0.5, 0.3333, 0.1191], ["C", 0.6667, 0.6667, 0.1191], ["C", 0.8333, 0.0, 0.1191], ["C", 0.6667, 0.1667, 0.1191], ["C", 0.8333, 0.5, 0.1191], ["C", 0.0, 0.8333, 0.1191], ["C", 0.0, 0.3333, 0.1191], ["Si", 0.1667, 0.6667, 0.1588], ["Si", 0.3333, 0.0, 0.1588], ["Si", 0.1667, 0.1667, 0.1588], ["Si", 0.3333, 0.5, 0.1588], ["Si", 0.5, 0.8333, 0.1588], ["Si", 0.5, 0.3333, 0.1588], ["Si", 0.6667, 0.6667, 0.1588], ["Si", 0.8333, 0.0, 0.1588], ["Si", 0.6667, 0.1667, 0.1588], ["Si", 0.8333, 0.5, 0.1588], ["Si", 0.0, 0.8333, 0.1588], ["Si", 0.0, 0.3333, 0.1588], ["C", 1.0, 0.5, 0.1719], ["C", 0.1667, 0.8333, 0.1719], ["C", 0.0, 0.0, 0.1719], ["C", 0.1667, 0.3333, 0.1719], ["C", 0.3333, 0.6667, 0.1719], ["C", 0.3333, 0.1667, 0.1719], ["C", 0.5, 0.5, 0.1719], ["C", 0.6667, 0.8333, 0.1719], ["C", 0.5, 1.0, 0.1719], ["C", 0.6667, 0.3333, 0.1719], ["C", 0.8333, 0.6667, 0.1719], ["C", 0.8333, 0.1667, 0.1719], ["Si", 1.0, 0.5, 0.2117], ["Si", 0.1667, 0.8333, 0.2117], ["Si", 0.0, 0.0, 0.2117], ["Si", 0.1667, 0.3333, 0.2117], ["Si", 0.3333, 0.6667, 0.2117], ["Si", 0.3333, 0.1667, 0.2117], ["Si", 0.5, 0.5, 0.2117], ["Si", 0.6667, 0.8333, 0.2117], ["Si", 0.5, 1.0, 0.2117], ["Si", 0.6667, 0.3333, 0.2117], ["Si", 0.8333, 0.6667, 0.2117], ["Si", 0.8333, 0.1667, 0.2117], ["C", 0.1667, 0.6667, 0.225], ["C", 0.3333, 0.0, 0.225], ["C", 0.1667, 0.1667, 0.225], ["C", 0.3333, 0.5, 0.225], ["C", 0.5, 0.8333, 0.225], ["C", 0.5, 0.3333, 0.225], ["C", 0.6667, 0.6667, 0.225], ["C", 0.8333, 0.0, 0.225], ["C", 0.6667, 0.1667, 0.225], ["C", 0.8333, 0.5, 0.225], ["C", 0.0, 0.8333, 0.225], ["C", 0.0, 0.3333, 0.225], ["H", 0.1667, 0.6667, 0.2475], ["H", 0.3333, 0.0, 0.2475], ["H", 0.1667, 0.1667, 0.2475], ["H", 0.3333, 0.5, 0.2475], ["H", 0.5, 0.8333, 0.2475], ["H", 0.5, 0.3333, 0.2475], ["H", 0.6667, 0.6667, 0.2475], ["H", 0.8333, 0.0, 0.2475], ["H", 0.6667, 0.1667, 0.2475], ["H", 0.8333, 0.5, 0.2475], ["H", 0.0, 0.8333, 0.2475], ["H", 0.0, 0.3333, 0.2475], ["O", 0.7822, 0.5091, 0.8272], ["O", 0.2094, 0.0914, 0.8152], ["Al", 0.8333, 0.1519, 0.8478], ["O", 0.8342, 0.8787, 0.7647], ["Zn", 0.6614, 0.3141, 0.8493], ["Al", 0.1541, 0.3286, 0.6771], ["O", 0.7074, 0.9769, 0.8597], ["O", 0.5157, 0.5203, 0.6112], ["O", 0.8241, 0.2981, 0.8636], ["O", 0.8994, 0.9906, 0.9153], ["Al", 0.904, 0.4141, 0.6868], ["Al", 0.0509, 0.1863, 0.7353], ["Al", 0.8243, 0.6598, 0.6788], ["O", 0.3295, 0.1704, 0.6104], ["O", 0.0873, 0.4085, 0.9054], ["Al", 0.7962, 0.8836, 0.7302], ["O", 0.6983, 0.1311, 0.9141], ["Zn", 0.6367, 0.5522, 0.9004], ["Zn", 0.6624, 0.0072, 0.6252], ["Al", 0.7639, 0.6622, 0.8363], ["O", 0.7336, 0.5857, 0.7737], ["Zn", 0.9796, 0.7436, 0.8838], ["O", 0.474, 0.2658, 0.8643], ["Al", 0.747, 0.133, 0.7343], ["Al", 0.9386, 0.4234, 0.8901], ["Al", 0.1032, 0.9171, 0.8303], ["O", 0.3606, 0.5127, 0.9232], ["Zn", 0.4842, 0.7939, 0.7501], ["O", 0.6825, 0.5365, 0.6547], ["O", 0.3007, 0.4237, 0.8596], ["O", 0.7793, 0.7231, 0.7127], ["O", 0.174, 0.8784, 0.7157], ["Zn", 0.7215, 0.9838, 0.9005], ["Al", 0.5089, 0.6604, 0.9465], ["O", 0.0136, 0.5321, 0.9646], ["O", 0.3226, 0.8629, 0.6574], ["O", 0.8008, 0.1528, 0.8106], ["O", 0.0247, 0.1742, 0.6572], ["Al", 0.8848, 0.7669, 0.7806], ["O", 0.6711, 0.832, 0.6108], ["O", 0.0158, 0.5889, 0.8722], ["O", 0.4879, 0.4997, 0.9665], ["O", 0.2985, 0.3421, 0.6554], ["Zn", 0.9812, 0.1409, 0.9448], ["O", 0.4911, 0.1628, 0.6536], ["O", 0.0803, 0.9322, 0.8661], ["Zn", 0.3453, 0.3982, 0.7391], ["Zn", 0.5102, 0.3439, 0.6394], ["Al", 0.224, 0.8927, 0.751], ["O", 0.183, 0.8559, 0.6104], ["Zn", 0.2987, 0.9946, 0.6866], ["Zn", 0.0416, 0.0686, 0.8836], ["O", 0.3367, 0.0812, 0.7608], ["Zn", 0.9866, 0.7156, 0.7253], ["Zn", 0.1328, 0.3785, 0.8391], ["Al", 0.4015, 0.2132, 0.8981], ["O", 0.7669, 0.663, 0.8721], ["Al", 0.4975, 0.1837, 0.7391], ["O", 0.6892, 0.3392, 0.9656], ["Zn", 0.5228, 0.5733, 0.7889], ["O", 0.8259, 0.8154, 0.6587], ["O", 0.0089, 0.1892, 0.8562], ["O", 0.0427, 0.7878, 0.7639], ["Al", 0.8189, 0.504, 0.6322], ["O", 0.9348, 0.0381, 0.7131], ["O", 0.8768, 0.5496, 0.7029], ["O", 0.8439, 0.4261, 0.9209], ["O", 0.1951, 0.0282, 0.653], ["O", 0.4933, 0.0231, 0.9654], ["Zn", 0.1591, 0.6894, 0.6368], ["O", 0.966, 0.6608, 0.6535], ["O", 0.6641, 0.021, 0.6656], ["O", 0.9202, 0.2206, 0.7514], ["O", 0.7903, 0.3495, 0.6569], ["O", 0.1564, 0.3196, 0.6106], ["O", 0.917, 0.8053, 0.8172], ["O", 0.171, 0.3251, 0.9632], ["O", 0.1611, 0.7901, 0.8225], ["O", 0.191, 0.8671, 0.965], ["Al", 0.6333, 0.1729, 0.6763], ["O", 0.5118, 0.3713, 0.9187], ["O", 0.3197, 0.8057, 0.7607], ["Al", 0.629, 0.1056, 0.796], ["O", 0.8214, 0.6669, 0.6101], ["O", 0.9319, 0.7307, 0.9228], ["O", 0.8444, 0.1903, 0.9644], ["O", 0.6325, 0.1576, 0.7587], ["O", 0.1814, 0.2261, 0.7618], ["O", 0.3002, 0.6474, 0.6125], ["O", 0.8301, 0.1705, 0.6096], ["Al", 0.2869, 0.1854, 0.7842], ["Zn", 0.8557, 0.0058, 0.6728], ["Zn", 0.6511, 0.4067, 0.7947], ["O", 0.5267, 0.9157, 0.8026], ["Zn", 0.9598, 0.2998, 0.7881], ["O", 0.3546, 0.0524, 0.9138], ["O", 0.4856, 0.0019, 0.6098], ["O", 0.581, 0.2221, 0.8113], ["Zn", 0.6491, 0.5565, 0.7359], ["O", 0.0243, 0.0181, 0.6108], ["Zn", 0.3198, 0.8239, 0.802], ["Al", 0.3659, 0.3505, 0.9421], ["O", 0.9802, 0.5005, 0.6118], ["O", 0.6143, 0.6742, 0.8221], ["O", 0.4967, 0.1093, 0.7062], ["Zn", 0.0058, 0.5814, 0.8315], ["Zn", 0.4755, 0.8241, 0.6628], ["Zn", 0.171, 0.5037, 0.9437], ["O", 0.8189, 0.6579, 0.967], ["Al", 0.3411, 0.0171, 0.9486], ["Al", 0.3451, 0.0163, 0.6325], ["Al", 0.6649, 0.6871, 0.6354], ["Zn", 0.618, 0.8493, 0.8298], ["Zn", 0.0093, 0.8576, 0.6363], ["O", 0.6556, 0.7172, 0.922], ["O", 0.477, 0.6031, 0.7511], ["O", 0.3497, 0.6639, 0.9643], ["Zn", 0.3603, 0.2979, 0.8379], ["O", 0.5161, 0.6772, 0.6563], ["O", 0.3388, 0.1827, 0.9643], ["O", 0.508, 0.3539, 0.7369], ["O", 0.6732, 0.3667, 0.6099], ["O", 0.785, 0.2431, 0.704], ["Al", 0.2456, 0.4021, 0.895], ["O", 0.24, 0.2393, 0.9076], ["O", 0.0701, 0.4373, 0.6717], ["Zn", 0.9733, 0.3203, 0.6338], ["O", 0.6598, 0.9372, 0.7305], ["O", 0.0712, 0.4582, 0.8114], ["O", 0.6544, 0.8162, 0.9664], ["O", 0.9685, 0.9698, 0.9651], ["Al", 0.1673, 0.1692, 0.6336], ["Al", 0.8401, 0.8212, 0.9385], ["Al", 0.7425, 0.2497, 0.9408], ["O", 0.1805, 0.3225, 0.7127], ["Zn", 0.3551, 0.5223, 0.6339], ["Al", 0.8962, 0.5788, 0.9438], ["O", 0.4224, 0.3609, 0.7979]]}, "structure_after_r2scan": {"lattice_angstrom": [[9.228, 5.328, 0.0], [-9.228, 5.328, 0.0], [0.0, 0.0, 47.57]], "sites_fractional": [["Si", 0.9944, 0.4977, 0.5767], ["Si", 0.1662, 0.834, 0.5757], ["Si", 0.0014, 0.0002, 0.5766], ["Si", 0.1632, 0.3287, 0.5764], ["Si", 0.3253, 0.6604, 0.5781], ["Si", 0.3315, 0.1663, 0.5756], ["Si", 0.5008, 0.5003, 0.5761], ["Si", 0.6657, 0.8292, 0.576], ["Si", 0.495, 0.9978, 0.5753], ["Si", 0.6648, 0.3344, 0.5762], ["Si", 0.8297, 0.6645, 0.5758], ["Si", 0.8314, 0.1654, 0.5755], ["C", 0.1628, 0.6646, 0.5637], ["C", 0.3311, 1.0, 0.5623], ["C", 0.1656, 0.1657, 0.5625], ["C", 0.3312, 0.4976, 0.5639], ["C", 0.4962, 0.8291, 0.5642], ["C", 0.4979, 0.3325, 0.5631], ["C", 0.6652, 0.6652, 0.5623], ["C", 0.8325, 0.9982, 0.5633], ["C", 0.6639, 0.1657, 0.5631], ["C", 0.8316, 0.4993, 0.5626], ["C", 0.9979, 0.8318, 0.5634], ["C", 0.9987, 0.3334, 0.5634], ["Si", 0.1658, 0.666, 0.5236], ["Si", 0.3329, 0.0002, 0.5229], ["Si", 0.1665, 0.1665, 0.5231], ["Si", 0.333, 0.4996, 0.5237], ["Si", 0.499, 0.832, 0.5237], ["Si", 0.4995, 0.3331, 0.5233], ["Si", 0.6664, 0.6664, 0.523], ["Si", 0.8333, 0.9995, 0.5234], ["Si", 0.6661, 0.1666, 0.5233], ["Si", 0.8333, 0.5, 0.5231], ["Si", 0.9995, 0.833, 0.5234], ["Si", 0.9999, 0.3336, 0.5234], ["C", 0.1667, 0.5, 0.51], ["C", 0.3333, 0.8333, 0.51], ["C", 0.1667, 1.0, 0.51], ["C", 0.3333, 0.3333, 0.51], ["C", 0.5, 0.6667, 0.51], ["C", 0.5, 0.1667, 0.51], ["C", 0.6667, 0.5, 0.51], ["C", 0.8333, 0.8333, 0.51], ["C", 0.6667, 1.0, 0.51], ["C", 0.8333, 0.3333, 0.51], ["C", 0.0, 0.6667, 0.51], ["C", 0.0, 0.1667, 0.51], ["Si", 0.1667, 0.5, 0.4702], ["Si", 0.3333, 0.8333, 0.4702], ["Si", 0.1667, 1.0, 0.4702], ["Si", 0.3333, 0.3333, 0.4702], ["Si", 0.5, 0.6667, 0.4702], ["Si", 0.5, 0.1667, 0.4702], ["Si", 0.6667, 0.5, 0.4702], ["Si", 0.8333, 0.8333, 0.4702], ["Si", 0.6667, 1.0, 0.4702], ["Si", 0.8333, 0.3333, 0.4702], ["Si", 0.0, 0.6667, 0.4702], ["Si", 0.0, 0.1667, 0.4702], ["C", 0.1667, 0.6667, 0.457], ["C", 0.3333, 0.0, 0.457], ["C", 0.1667, 0.1667, 0.457], ["C", 0.3333, 0.5, 0.457], ["C", 0.5, 0.8333, 0.457], ["C", 0.5, 0.3333, 0.457], ["C", 0.6667, 0.6667, 0.457], ["C", 0.8333, 0.0, 0.457], ["C", 0.6667, 0.1667, 0.457], ["C", 0.8333, 0.5, 0.457], ["C", 0.0, 0.8333, 0.457], ["C", 0.0, 0.3333, 0.457], ["Si", 0.1667, 0.6667, 0.4173], ["Si", 0.3333, 0.0, 0.4173], ["Si", 0.1667, 0.1667, 0.4173], ["Si", 0.3333, 0.5, 0.4173], ["Si", 0.5, 0.8333, 0.4173], ["Si", 0.5, 0.3333, 0.4173], ["Si", 0.6667, 0.6667, 0.4173], ["Si", 0.8333, 0.0, 0.4173], ["Si", 0.6667, 0.1667, 0.4173], ["Si", 0.8333, 0.5, 0.4173], ["Si", 0.0, 0.8333, 0.4173], ["Si", 0.0, 0.3333, 0.4173], ["C", 1.0, 0.5, 0.4042], ["C", 0.1667, 0.8333, 0.4042], ["C", 0.0, 0.0, 0.4042], ["C", 0.1667, 0.3333, 0.4042], ["C", 0.3333, 0.6667, 0.4042], ["C", 0.3333, 0.1667, 0.4042], ["C", 0.5, 0.5, 0.4042], ["C", 0.6667, 0.8333, 0.4042], ["C", 0.5, 1.0, 0.4042], ["C", 0.6667, 0.3333, 0.4042], ["C", 0.8333, 0.6667, 0.4042], ["C", 0.8333, 0.1667, 0.4042], ["Si", 1.0, 0.5, 0.3644], ["Si", 0.1667, 0.8333, 0.3644], ["Si", 0.0, 0.0, 0.3644], ["Si", 0.1667, 0.3333, 0.3644], ["Si", 0.3333, 0.6667, 0.3644], ["Si", 0.3333, 0.1667, 0.3644], ["Si", 0.5, 0.5, 0.3644], ["Si", 0.6667, 0.8333, 0.3644], ["Si", 0.5, 1.0, 0.3644], ["Si", 0.6667, 0.3333, 0.3644], ["Si", 0.8333, 0.6667, 0.3644], ["Si", 0.8333, 0.1667, 0.3644], ["C", 0.1667, 0.6667, 0.3511], ["C", 0.3333, 0.0, 0.3511], ["C", 0.1667, 0.1667, 0.3511], ["C", 0.3333, 0.5, 0.3511], ["C", 0.5, 0.8333, 0.3511], ["C", 0.5, 0.3333, 0.3511], ["C", 0.6667, 0.6667, 0.3511], ["C", 0.8333, 0.0, 0.3511], ["C", 0.6667, 0.1667, 0.3511], ["C", 0.8333, 0.5, 0.3511], ["C", 0.0, 0.8333, 0.3511], ["C", 0.0, 0.3333, 0.3511], ["H", 0.1667, 0.6667, 0.3286], ["H", 0.3333, 0.0, 0.3286], ["H", 0.1667, 0.1667, 0.3286], ["H", 0.3333, 0.5, 0.3286], ["H", 0.5, 0.8333, 0.3286], ["H", 0.5, 0.3333, 0.3286], ["H", 0.6667, 0.6667, 0.3286], ["H", 0.8333, 0.0, 0.3286], ["H", 0.6667, 0.1667, 0.3286], ["H", 0.8333, 0.5, 0.3286], ["H", 0.0, 0.8333, 0.3286], ["H", 0.0, 0.3333, 0.3286], ["Si", 0.0024, 0.5035, 0.9993], ["Si", 0.1733, 0.8394, 0.9983], ["Si", 0.9909, 0.9889, 0.9985], ["Si", 0.1708, 0.3317, 0.9992], ["Si", 0.3356, 0.6671, 0.9989], ["Si", 0.3339, 0.1694, 0.0], ["Si", 0.5011, 0.5011, 0.0015], ["Si", 0.6628, 0.8309, 0.0002], ["Si", 0.5058, 0.0079, 0.9996], ["Si", 0.6713, 0.3345, 0.0004], ["Si", 0.8316, 0.6643, 0.0016], ["Si", 0.8362, 0.1691, 0.0009], ["C", 0.1696, 0.6696, 0.0116], ["C", 0.3375, 0.0047, 0.0129], ["C", 0.1627, 0.1614, 0.0119], ["C", 0.3337, 0.5001, 0.0136], ["C", 0.4988, 0.8364, 0.0125], ["C", 0.5023, 0.3341, 0.0129], ["C", 0.6669, 0.6671, 0.0142], ["C", 0.8317, 0.9992, 0.0129], ["C", 0.6702, 0.169, 0.0138], ["C", 0.8357, 0.5001, 0.0137], ["C", 0.0022, 0.8313, 0.0126], ["C", 0.0051, 0.3367, 0.0122], ["Si", 0.1672, 0.6673, 0.0522], ["Si", 0.334, 0.0007, 0.0527], ["Si", 0.1653, 0.1651, 0.0523], ["Si", 0.3329, 0.5001, 0.0529], ["Si", 0.4994, 0.834, 0.0525], ["Si", 0.5005, 0.3332, 0.0529], ["Si", 0.6665, 0.6667, 0.0533], ["Si", 0.8329, 0.9996, 0.0527], ["Si", 0.6669, 0.1667, 0.0532], ["Si", 0.8339, 0.4998, 0.0531], ["Si", 0.0009, 0.8332, 0.0525], ["Si", 0.0015, 0.3344, 0.0525], ["C", 0.1667, 0.5, 0.066], ["C", 0.3333, 0.8333, 0.066], ["C", 0.1667, 1.0, 0.066], ["C", 0.3333, 0.3333, 0.066], ["C", 0.5, 0.6667, 0.066], ["C", 0.5, 0.1667, 0.066], ["C", 0.6667, 0.5, 0.066], ["C", 0.8333, 0.8333, 0.066], ["C", 0.6667, 1.0, 0.066], ["C", 0.8333, 0.3333, 0.066], ["C", 0.0, 0.6667, 0.066], ["C", 0.0, 0.1667, 0.066], ["Si", 0.1667, 0.5, 0.1059], ["Si", 0.3333, 0.8333, 0.1059], ["Si", 0.1667, 1.0, 0.1059], ["Si", 0.3333, 0.3333, 0.1059], ["Si", 0.5, 0.6667, 0.1059], ["Si", 0.5, 0.1667, 0.1059], ["Si", 0.6667, 0.5, 0.1059], ["Si", 0.8333, 0.8333, 0.1059], ["Si", 0.6667, 1.0, 0.1059], ["Si", 0.8333, 0.3333, 0.1059], ["Si", 0.0, 0.6667, 0.1059], ["Si", 0.0, 0.1667, 0.1059], ["C", 0.1667, 0.6667, 0.1191], ["C", 0.3333, 0.0, 0.1191], ["C", 0.1667, 0.1667, 0.1191], ["C", 0.3333, 0.5, 0.1191], ["C", 0.5, 0.8333, 0.1191], ["C", 0.5, 0.3333, 0.1191], ["C", 0.6667, 0.6667, 0.1191], ["C", 0.8333, 0.0, 0.1191], ["C", 0.6667, 0.1667, 0.1191], ["C", 0.8333, 0.5, 0.1191], ["C", 0.0, 0.8333, 0.1191], ["C", 0.0, 0.3333, 0.1191], ["Si", 0.1667, 0.6667, 0.1588], ["Si", 0.3333, 0.0, 0.1588], ["Si", 0.1667, 0.1667, 0.1588], ["Si", 0.3333, 0.5, 0.1588], ["Si", 0.5, 0.8333, 0.1588], ["Si", 0.5, 0.3333, 0.1588], ["Si", 0.6667, 0.6667, 0.1588], ["Si", 0.8333, 0.0, 0.1588], ["Si", 0.6667, 0.1667, 0.1588], ["Si", 0.8333, 0.5, 0.1588], ["Si", 0.0, 0.8333, 0.1588], ["Si", 0.0, 0.3333, 0.1588], ["C", 1.0, 0.5, 0.1719], ["C", 0.1667, 0.8333, 0.1719], ["C", 0.0, 0.0, 0.1719], ["C", 0.1667, 0.3333, 0.1719], ["C", 0.3333, 0.6667, 0.1719], ["C", 0.3333, 0.1667, 0.1719], ["C", 0.5, 0.5, 0.1719], ["C", 0.6667, 0.8333, 0.1719], ["C", 0.5, 1.0, 0.1719], ["C", 0.6667, 0.3333, 0.1719], ["C", 0.8333, 0.6667, 0.1719], ["C", 0.8333, 0.1667, 0.1719], ["Si", 1.0, 0.5, 0.2117], ["Si", 0.1667, 0.8333, 0.2117], ["Si", 0.0, 0.0, 0.2117], ["Si", 0.1667, 0.3333, 0.2117], ["Si", 0.3333, 0.6667, 0.2117], ["Si", 0.3333, 0.1667, 0.2117], ["Si", 0.5, 0.5, 0.2117], ["Si", 0.6667, 0.8333, 0.2117], ["Si", 0.5, 1.0, 0.2117], ["Si", 0.6667, 0.3333, 0.2117], ["Si", 0.8333, 0.6667, 0.2117], ["Si", 0.8333, 0.1667, 0.2117], ["C", 0.1667, 0.6667, 0.225], ["C", 0.3333, 0.0, 0.225], ["C", 0.1667, 0.1667, 0.225], ["C", 0.3333, 0.5, 0.225], ["C", 0.5, 0.8333, 0.225], ["C", 0.5, 0.3333, 0.225], ["C", 0.6667, 0.6667, 0.225], ["C", 0.8333, 0.0, 0.225], ["C", 0.6667, 0.1667, 0.225], ["C", 0.8333, 0.5, 0.225], ["C", 0.0, 0.8333, 0.225], ["C", 0.0, 0.3333, 0.225], ["H", 0.1667, 0.6667, 0.2475], ["H", 0.3333, 0.0, 0.2475], ["H", 0.1667, 0.1667, 0.2475], ["H", 0.3333, 0.5, 0.2475], ["H", 0.5, 0.8333, 0.2475], ["H", 0.5, 0.3333, 0.2475], ["H", 0.6667, 0.6667, 0.2475], ["H", 0.8333, 0.0, 0.2475], ["H", 0.6667, 0.1667, 0.2475], ["H", 0.8333, 0.5, 0.2475], ["H", 0.0, 0.8333, 0.2475], ["H", 0.0, 0.3333, 0.2475], ["O", 0.7644, 0.4529, 0.8279], ["O", 0.1797, 0.0134, 0.8104], ["Al", 0.815, 0.0916, 0.8487], ["O", 0.8077, 0.8189, 0.7654], ["Zn", 0.6459, 0.2607, 0.8499], ["Al", 0.1508, 0.3053, 0.6779], ["O", 0.6868, 0.9146, 0.8594], ["O", 0.5142, 0.5122, 0.6109], ["O", 0.7999, 0.2325, 0.8653], ["O", 0.9023, 0.9296, 0.9127], ["Al", 0.8958, 0.3838, 0.6876], ["Al", 0.0476, 0.1509, 0.736], ["Al", 0.8157, 0.6398, 0.678], ["O", 0.3274, 0.1611, 0.6109], ["O", 0.0716, 0.3722, 0.9061], ["Al", 0.7845, 0.8433, 0.7309], ["O", 0.719, 0.0556, 0.9202], ["Zn", 0.6427, 0.537, 0.9021], ["Zn", 0.6613, 0.9974, 0.625], ["Al", 0.7497, 0.6078, 0.8355], ["O", 0.7267, 0.5313, 0.7731], ["Zn", 0.9556, 0.6895, 0.8836], ["O", 0.4815, 0.2697, 0.8648], ["Al", 0.7399, 0.0954, 0.7342], ["Al", 0.9116, 0.3641, 0.8915], ["Al", 0.0879, 0.8571, 0.8296], ["O", 0.3517, 0.5, 0.9232], ["Zn", 0.4742, 0.7545, 0.7505], ["O", 0.6765, 0.5163, 0.6544], ["O", 0.2908, 0.4161, 0.8605], ["O", 0.7721, 0.6893, 0.7121], ["O", 0.1743, 0.8519, 0.7156], ["Zn", 0.6996, 0.8889, 0.8994], ["Al", 0.4981, 0.6509, 0.9469], ["O", 0.999, 0.5102, 0.964], ["O", 0.3186, 0.8452, 0.6567], ["O", 0.7858, 0.0954, 0.8113], ["O", 0.0212, 0.1533, 0.6578], ["Al", 0.8746, 0.7166, 0.7797], ["O", 0.6694, 0.8222, 0.6108], ["O", 0.9796, 0.5272, 0.8729], ["O", 0.4895, 0.4978, 0.9668], ["O", 0.2952, 0.3243, 0.6555], ["Zn", 0.8879, 0.0644, 0.9404], ["O", 0.4855, 0.1444, 0.6546], ["O", 0.0725, 0.876, 0.8658], ["Zn", 0.343, 0.3619, 0.7391], ["Zn", 0.5052, 0.3255, 0.6398], ["Al", 0.2178, 0.8606, 0.7514], ["O", 0.1796, 0.8462, 0.6104], ["Zn", 0.2947, 0.9724, 0.6863], ["Zn", 0.0411, 0.0215, 0.8825], ["O", 0.3329, 0.0476, 0.7607], ["Zn", 0.9921, 0.6874, 0.7226], ["Zn", 0.1142, 0.3216, 0.8405], ["Al", 0.4051, 0.2135, 0.8984], ["O", 0.751, 0.636, 0.8705], ["Al", 0.4918, 0.1449, 0.7396], ["O", 0.6942, 0.3378, 0.9659], ["Zn", 0.5304, 0.5325, 0.7843], ["O", 0.8187, 0.796, 0.6588], ["O", 0.9939, 0.1341, 0.8561], ["O", 0.0333, 0.7475, 0.7623], ["Al", 0.8151, 0.4855, 0.6326], ["O", 0.9282, 0.9995, 0.7144], ["O", 0.8611, 0.5149, 0.7042], ["O", 0.8034, 0.3487, 0.9212], ["O", 0.1908, 0.0106, 0.6532], ["O", 0.5159, 0.0423, 0.9645], ["Zn", 0.1544, 0.6768, 0.6357], ["O", 0.9597, 0.6427, 0.6548], ["O", 0.6603, 1.0, 0.6654], ["O", 0.9114, 0.178, 0.7517], ["O", 0.7853, 0.3281, 0.6575], ["O", 0.1552, 0.3118, 0.6111], ["O", 0.9001, 0.7463, 0.8165], ["O", 0.1878, 0.3296, 0.9644], ["O", 0.1444, 0.727, 0.8231], ["O", 0.2017, 0.8688, 0.9645], ["Al", 0.6268, 0.1478, 0.6766], ["O", 0.5084, 0.3649, 0.9207], ["O", 0.3098, 0.7696, 0.7605], ["Al", 0.6153, 0.0502, 0.7963], ["O", 0.8188, 0.6579, 0.6105], ["O", 0.8703, 0.6405, 0.9208], ["O", 0.8341, 0.176, 0.9665], ["O", 0.6248, 0.1157, 0.7593], ["O", 0.1786, 0.1907, 0.7624], ["O", 0.2979, 0.6372, 0.6125], ["O", 0.8284, 0.1631, 0.6099], ["Al", 0.2766, 0.1419, 0.7859], ["Zn", 0.8527, 0.9845, 0.6735], ["Zn", 0.6344, 0.3494, 0.7956], ["O", 0.513, 0.8574, 0.8018], ["Zn", 0.9442, 0.246, 0.789], ["O", 0.3856, 0.0598, 0.9141], ["O", 0.4839, 0.9944, 0.6098], ["O", 0.5666, 0.1638, 0.8127], ["Zn", 0.6748, 0.5033, 0.7326], ["O", 0.0229, 0.0084, 0.6108], ["Zn", 0.3028, 0.7684, 0.8015], ["Al", 0.3588, 0.3446, 0.9439], ["O", 0.9778, 0.4918, 0.6122], ["O", 0.586, 0.6003, 0.8224], ["O", 0.4924, 0.0755, 0.7063], ["Zn", 0.9905, 0.5241, 0.8325], ["Zn", 0.471, 0.8053, 0.6616], ["Zn", 0.155, 0.4799, 0.9443], ["O", 0.8174, 0.6461, 0.9673], ["Al", 0.3487, 0.0216, 0.9488], ["Al", 0.341, 0.0013, 0.6325], ["Al", 0.66, 0.6711, 0.6344], ["Zn", 0.6005, 0.7863, 0.8293], ["Zn", 0.0025, 0.8421, 0.6358], ["O", 0.6451, 0.705, 0.9217], ["O", 0.4598, 0.5648, 0.7507], ["O", 0.3423, 0.6563, 0.9642], ["Zn", 0.4185, 0.3682, 0.8396], ["O", 0.5105, 0.658, 0.6559], ["O", 0.3399, 0.178, 0.9645], ["O", 0.5079, 0.3174, 0.7366], ["O", 0.6702, 0.3545, 0.6101], ["O", 0.7784, 0.2133, 0.7048], ["Al", 0.2367, 0.3822, 0.8961], ["O", 0.2404, 0.2223, 0.9063], ["O", 0.0644, 0.4122, 0.6734], ["Zn", 0.9758, 0.3066, 0.634], ["O", 0.6518, 0.9005, 0.7307], ["O", 0.0534, 0.4021, 0.8125], ["O", 0.6419, 0.8063, 0.9666], ["O", 0.9525, 0.9515, 0.9647], ["Al", 0.1653, 0.1533, 0.6337], ["Al", 0.839, 0.7792, 0.9387], ["Al", 0.701, 0.1802, 0.9429], ["O", 0.1747, 0.2872, 0.7132], ["Zn", 0.3487, 0.5047, 0.6332], ["Al", 0.8383, 0.4979, 0.9459], ["O", 0.4179, 0.3184, 0.7991]]}, "definitions": "The barrier for holes is the channel's valence edge less the insulator's, and that for electrons is the insulator's conduction edge less the channel's. By our own rule, the glass's valence edge passes over one filled level for every 20 anions, which in oxides usually puts it 0.2 to 0.7 eV under the highest, and with nitrogen can put it further. Its conduction edge passes over up to as many empty levels that are spread over fewer than ten atoms.", "run_times": ["r²SCAN and HSE06 on the channel's crystal (8 atoms): 8 s on 16 vCPUs (Intel Xeon).", "melt, quench and vibrations of the glass with PET-MAD, 6 runs (135 atoms): 1,698 to 4,208 s each on 4 vCPUs (AMD EPYC, Intel Xeon).", "r²SCAN relaxation of the glass in the DFT code, 6 runs (135 atoms): 118 to 865 s each on 16 vCPUs (AMD EPYC, Intel Xeon).", "levels of the glass in the DFT code, once with HSE06 and twice with dielectric-dependent PBE0, 6 runs (135 atoms): 339 to 530 s each on 16 vCPUs (AMD EPYC).", "melt and quench of the insulator on the channel with PET-MAD, 10 runs (306 atoms): 753 to 2,577 s each on 16 vCPUs (AMD EPYC, Intel Xeon).", "r²SCAN relaxation of the stack in the DFT code, 10 runs (402 atoms): 156 to 491 s each on 16 vCPUs (AMD EPYC, Intel Xeon)."]}